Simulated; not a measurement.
{"formula": "YAl3N4", "space_group": "Cm", "property": "refractive index and optical absorption", "method": {"name": "r²SCAN by independent particles, moved to HSE06's gap, without excitons, local fields, phonons or spin–orbit coupling", "program": "dft", "known_error": "In our tests on 54 crystals with direct gaps over 1.2 eV, it missed the refractive index measured below the gap by 3% on average, while Abbe numbers were about a quarter too high, and absorption near the edge was often only half the measured."}, "notes": ["The onsets share the error of HSE06's gap. In our tests on 150 semiconductors to which it gave 1 to 4 eV, HSE06 missed the measured gap by 0.3 eV on average, and was up to about 1 eV too narrow in ionic ones.", "The remaining notes are on the crystal's structure and ground state.", "The gap in r²SCAN is typically 20 to 30% too narrow, by our tests."], "structure": {"cell": {"a": 11.845, "b": 3.27, "c": 5.734, "beta": 118.32}, "sites": [["Y", "2a", 0, 0, 0], ["Al", "2a", 0.236, 0, 0.8851], ["Al", "2a", 0.4981, 0, 0.4855], ["Al", "2a", 0.7509, 0, 0.4139], ["N", "2a", 0.0531, 0, 0.6809], ["N", "2a", 0.3038, 0, 0.2897], ["N", "2a", 0.5733, 0, 0.2668], ["N", "2a", 0.7878, 0, 0.784]], "relaxed_in": "r²SCAN", "starting_structure": "an ordered model of a disordered alloy, made by putting other elements into a structure from the Materials Project or the Crystallography Open Database and relaxing it with the learned potential PET-OMat"}, "values": {"refractive_index_at_long_wavelengths": 2.18, "electronic_permittivity": 4.76, "refractive_index_at_589_nm": 2.24, "refractive_index_at_589_nm_by_polarisation": {"at 18° from a": 2.2, "along b": 2.25, "at 46° from c": 2.28}, "birefringence_at_long_wavelengths": 0.069, "birefringence_at_589_nm": 0.08, "abbe_number": 27, "onset_of_direct_absorption_at_1_per_μm_eV": 4.35, "onset_above_band_gap_eV": 0.64, "onset_of_direct_absorption_at_10_per_μm_eV": 5.0, "direct_absorption_at_589_nm_per_μm": 0, "efficiency_of_an_ideal_solar_cell_0.5_μm_thick_by_direct_absorption_percent": 0.0}, "ground_state": {"method": "r²SCAN", "program": "dft", "energy_above_hull_meV_per_atom": 276, "magnetic_order": "none"}, "notes_on_the_results": {"notes": ["Every transition is moved up by 0.69 eV, which makes the least direct gap 4.28 eV, as in HSE06. The band gap in HSE06 is 3.71 eV, and without phonons nothing is absorbed between the two.", "The transition across r²SCAN's least direct gap, at Γ, is allowed: its Kane energy 2|p|²/m is 2.92 eV, as a mean over polarisations.", "Some polarisation reaches 1 per μm at 4.29 eV, and at 4.58 eV all of them do, a spread of 0.29 eV. The first polarisation lies at 42° from a and the last at 10° from c, 86° apart.", "Up to 11 eV, the mean ε₂, smoothed, has peaks of 6.0 at 6.2 eV, 7.2 at 7.5 eV and 5.2 at 10.0 eV."]}, "run_times": {"this_property": ["HSE06 single point with band energies (8 atoms, 108 k-points, bands at 3 k-points): 20 s on 16 vCPUs (Intel Xeon).", "r²SCAN single point with independent-particle optics, 2 runs (8 atoms, 200 k-points): 7 s (1 k-point for the optics, 19 empty bands) and 61 s (28 empty bands) on 4 vCPUs (AMD EPYC).", "Together these used 9.9 vCPU-minutes."]}}